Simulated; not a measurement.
{"series": "CHCHCHCHCHCH* → CHCHCHCHCHC* + H*, on the clean faces of conductors", "what_changes": "the face", "about": "These values are gathered from the members' own records, and the series may have further members that aren't given here. A pair of members is compared in the methods that have both. The methods disagree on it if two put it in opposite orders, each by more than any stated margin, and it's otherwise too close to tell if one is within that margin. Signs are counted likewise. A percentage is null where the mean size is within the margin. Agreement between methods doesn't show that they're right.", "quantities": [{"quantity": "the reaction's energy, in eV", "methods_and_checks": ["Plane-wave PAW DFT. rev-vdW-DF2 made the structures and vibrations, from starts that learned potentials proposed, and r²SCAN+rVV10, optB88-vdW and RPBE are single points on those structures. optB88-vdW is close kin to rev-vdW-DF2, so their agreement shows little, and RPBE has no dispersion, so it binds large fragments too weakly. A star marks what is adsorbed. Each fragment is alone in its cell on a clean face, where a film that grows is crowded and rough. Energies are electronic, with no zero-point energy unless they say so. Against 9 binding energies of H, O and small molecules on Ru, Rh and Ir, derived from measurements, the mean absolute error was 0.33 eV (29% of the mean size) in rev-vdW-DF2, 0.49 (43%) in r²SCAN+rVV10, 0.33 (29%) in optB88-vdW and 0.29 (25%) in RPBE. In rev-vdW-DF2, all of them were too strong. RPBE's error is mostly that of NH₃ and two alkanes, which it binds too weakly or not at all. In rev-vdW-DF2, 7 differences between them of over 0.2 eV (0.61 on average) were 25% off, and 100% had the right sign. So rev-vdW-DF2 missed our pass mark (0.2 eV and 25%, with differences under 50% off and 85% right in sign). Trends between faces are barely tested. No measured case had a halogen, a precursor or a large ligand, or was on Mo or a compound."], "members": [{"member": "Co(0001)", "note": "CHCHCHCHCHC* changes the cell's moment by -4.0 μB in rev-vdW-DF2, but by -2.0 in r²SCAN+rVV10, so their magnetic states may differ.", "rev-vdW-DF2": -0.04, "r²SCAN+rVV10": 0.09, "optB88-vdW": -0.02, "RPBE": 0.01}, {"member": "Ni(111)", "rev-vdW-DF2": -0.02, "r²SCAN+rVV10": 0.02, "optB88-vdW": 0.0, "RPBE": 0.03}, {"member": "Pt(111)", "rev-vdW-DF2": -0.07, "r²SCAN+rVV10": -0.19, "optB88-vdW": 0.03, "RPBE": -0.01}, {"member": "Rh(111)", "rev-vdW-DF2": -0.19, "r²SCAN+rVV10": -0.3, "optB88-vdW": -0.08, "RPBE": -0.12}, {"member": "γ-TiAl(110)", "rev-vdW-DF2": -0.6, "r²SCAN+rVV10": -0.65, "optB88-vdW": -0.62, "RPBE": -0.53}], "agreement": {"margin": 0.05, "all methods but RPBE": {"on_each_member's_sign": {"agree": 2, "disagree": 0, "too_close_to_tell": 3}, "on_each_pair's_order": {"agree": 7, "disagree": 0, "too_close_to_tell": 3}}, "all methods": {"on_each_member's_sign": {"agree": 2, "disagree": 0, "too_close_to_tell": 3}, "on_each_pair's_order": {"agree": 7, "disagree": 0, "too_close_to_tell": 3}}, "r²SCAN+rVV10 against rev-vdW-DF2": {"on_each_member's_sign": {"agree": 3, "disagree": 0, "too_close_to_tell": 2}, "on_each_pair's_order": {"agree": 7, "disagree": 0, "too_close_to_tell": 3}, "mean_difference": -0.022, "mean_absolute_difference_as_percent_of_the_mean_size": 48.9, "mean_absolute_difference_in_changes_between_members_as_percent_of_their_mean_size": 49.6}, "optB88-vdW against rev-vdW-DF2": {"on_each_member's_sign": {"agree": 2, "disagree": 0, "too_close_to_tell": 3}, "on_each_pair's_order": {"agree": 7, "disagree": 0, "too_close_to_tell": 3}, "mean_difference": 0.046, "mean_absolute_difference_as_percent_of_the_mean_size": 29.3, "mean_absolute_difference_in_changes_between_members_as_percent_of_their_mean_size": 26.0}, "RPBE against rev-vdW-DF2": {"on_each_member's_sign": {"agree": 2, "disagree": 0, "too_close_to_tell": 3}, "on_each_pair's_order": {"agree": 7, "disagree": 0, "too_close_to_tell": 3}, "mean_difference": 0.06, "mean_absolute_difference_as_percent_of_the_mean_size": 32.6, "mean_absolute_difference_in_changes_between_members_as_percent_of_their_mean_size": 4.6}}}, {"quantity": "the barrier, as the rise from the reactants to the highest of them, the top and the products, in eV", "methods_and_checks": ["Plane-wave PAW DFT. rev-vdW-DF2 made the structures and vibrations, from starts that learned potentials proposed, and r²SCAN+rVV10, optB88-vdW and RPBE are single points on those structures. optB88-vdW is close kin to rev-vdW-DF2, so their agreement shows little, and RPBE has no dispersion, so it binds large fragments too weakly. A star marks what is adsorbed. Each fragment is alone in its cell on a clean face, where a film that grows is crowded and rough. Energies are electronic, with no zero-point energy unless they say so. Against 15 barriers of small molecules on Ru, Rh, Ir and NiAl, derived from measurements (three are those of functionals that match molecular beams, one of them RPBE), the mean absolute error was 0.41 eV (46% of the mean size) in rev-vdW-DF2, 0.50 (55%) in r²SCAN+rVV10, 0.35 (39%) in optB88-vdW and 0.16 (18%) in RPBE. On average rev-vdW-DF2 put the 7 from the gas 0.56 eV (77%) too low, the 5 splittings on the surface 0.29 eV (31%) too low and the 3 recombinations 0.28 eV (22%) too high. In rev-vdW-DF2, 29 differences between them of over 0.2 eV (0.87 on average) were 58% off, and 86% had the right sign. So rev-vdW-DF2 missed our pass mark (0.2 eV and 25%, with differences under 50% off and 85% right in sign). RPBE met it. Trends between faces are barely tested. No measured case had a halogen, a precursor or a large ligand, or was on Mo or a silicide."], "members": [{"member": "Co(0001)", "note": "CHCHCHCHCHC* changes the cell's moment by -4.0 μB in rev-vdW-DF2, but by -2.0 in r²SCAN+rVV10, so their magnetic states may differ. The top changes the cell's moment by -4.3 μB in rev-vdW-DF2, but by -2.0 in r²SCAN+rVV10, so their magnetic states may differ.", "rev-vdW-DF2": 0.46, "r²SCAN+rVV10": 0.68, "optB88-vdW": 0.49, "RPBE": 0.54}, {"member": "Ni(111)", "rev-vdW-DF2": 0.6, "r²SCAN+rVV10": 0.62, "optB88-vdW": 0.64, "RPBE": 0.66}, {"member": "Pt(111)", "r²SCAN+rVV10": 0.65, "optB88-vdW": 0.82, "RPBE": 0.83}, {"member": "Rh(111)", "rev-vdW-DF2": 0.4, "r²SCAN+rVV10": 0.33, "optB88-vdW": 0.51, "RPBE": 0.48}, {"member": "γ-TiAl(110)", "rev-vdW-DF2": 0.5, "r²SCAN+rVV10": 0.57, "optB88-vdW": 0.54, "RPBE": 0.6}]}]}